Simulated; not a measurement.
{"formula": "Hf4Co3Cu", "space_group": "Pmm2", "property": "Bader charges", "method": {"name": "r²SCAN, with Bader's analysis of the density", "program": "our DFT code", "known_error": "In our tests on over 100 crystals, our DFT code's and VASP's mean charges of an element differed by 0.01 e in the median, and by about 0.3 e at most, in perchlorates, where our DFT code's match a calculation with all the electrons."}, "notes": ["Sites are numbered by element in the order of the structure's list, and are given only where an element's atoms differ by 0.05 e or more.", "A Bader charge is not an oxidation state: in a salt it's usually smaller, and in an alloy it also counts how the atoms share the space.", "Our own script averages the atoms' charges, and gives any maximum of the density on a bond between two like atoms of a non-metal or metalloid to those atoms.", "Electrons between the atoms, as in an electride, count as an atom's unless the density has a maximum there.", "The values leave out spin–orbit coupling.", "The remaining notes are on the crystal's structure and ground state.", "r²SCAN puts the magnetic metals Cr, Fe and Co too low in energy beside many of their compounds, so one that has been made can seem unstable, most of all where that element is among its competing phases.", "r²SCAN can give a metal moments that are too large, or that the real one lacks, and can choose the wrong order."], "structure": {"cell": {"a": 3.171, "b": 4.181, "c": 9.679}, "sites": [["Hf", "1a", 0, 0, 0], ["Hf", "1b", 0, 0.5, 0.294], ["Hf", "1c", 0.5, 0, 0.5052], ["Hf", "1d", 0.5, 0.5, 0.7771], ["Co", "1a", 0, 0, 0.7332], ["Co", "1b", 0, 0.5, 0.5581], ["Co", "1c", 0.5, 0, 0.2238], ["Cu", "1d", 0.5, 0.5, 0.0651]], "relaxed_in": "r²SCAN", "starting_structure": "a calculated one from the Alexandria database"}, "values": {"mean_charges_e": {"Hf": 1.39, "Co": -1.44, "Cu": -1.24}, "charges_of_unlike_sites_e": {"Co1": -1.46, "Co2": -1.47, "Co3": -1.4}, "mean_basin_volumes_Å3": {"Hf": 14.5, "Co": 17.7, "Cu": 17.3}}, "ground_state": {"method": "r²SCAN", "program": "our DFT code", "energy_above_hull_meV_per_atom": 97, "magnetic_order": "antiferromagnetic"}, "run_times": {"this_property": ["Our DFT code, r²SCAN single point with Bader charges (16 atoms, 352 k-points, spin-polarised): 2.5 min on 16 vCPUs (AMD EPYC)."]}}